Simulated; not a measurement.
{"formula": "Ni3(AsO4)2", "space_group": "P-1", "property": "magnetic ground state among collinear orders", "method": {"name": "r²SCAN+U (U = 2.4 eV on Ni)", "program": "dft", "known_error": "On oxides and halides with a U in our tests, it told rightly whether a magnet has a net moment or is an antiferromagnet in 158 of 184, missed measured ordered moments by 0.3 μB on average, and gave an order to 10 of 11 that really have none. Its competing phases and elements may have used any of our builds. Put on one zero, their energies agreed within 0.13 meV per atom in nine of ten, but about one magnetic run in fifty ended in another state."}, "notes": ["The moments are spins alone, and a site's is that within a sphere whose radius is about 0.4 of its atom's shortest bond.", "A label such as Ni1 counts that element's sites, in the structure's order.", "In our tests on oxides of divalent Mn or Ni, the gap in r²SCAN with a U was mostly too narrow, by up to 1.8 eV."], "caution": "Some of these results are doubtful; see the notes after them.", "structure": {"cell": {"a": 5.037, "b": 5.186, "c": 6.509, "alpha": 60.9, "beta": 78.53, "gamma": 70.4}, "sites": [["Ni", "1a", 0, 0, 0], ["Ni", "2i", 0.2532, 0.1656, 0.3653], ["As", "2i", 0.3664, 0.375, 0.7745], ["O", "2i", 0.1731, 0.7247, 0.5902], ["O", "2i", 0.2011, 0.2281, 0.0426], ["O", "2i", 0.3185, 0.5993, 0.196], ["O", "2i", 0.3403, 0.1168, 0.6861]], "relaxed_in": "r²SCAN+U (U = 2.4 eV on Ni)", "starting_structure": "a calculated one from the Open Quantum Materials Database"}, "values": {"magnetic_order": "antiferromagnetic", "kind_of_order_is_decided_in_this_method": true, "net_moment_μB_per_formula_unit": 0.0, "site_moments_μB": {"Ni1": [1.67, -1.67], "Ni2": [1.71, -1.71]}, "list_of_orders": [{"order": "the ground state's order (spins opposed in all of the Ni2–Ni2 pairs at 2.85 Å, all at 3.28 Å, all of the Ni1–Ni2 pairs at 3.46 Å, all at 3.67 Å and all at 4.10 Å)", "energy_meV_per_magnetic_atom": -12.2}, {"order": "spins opposed in none of the Ni2–Ni2 pairs at 2.85 Å, all at 3.28 Å, none of the Ni1–Ni2 pairs at 3.46 Å, all at 3.67 Å and all at 4.10 Å", "energy_meV_per_magnetic_atom": -11.2}, {"order": "spins opposed in none of the Ni2–Ni2 pairs at 2.85 Å, all at 3.28 Å, all of the Ni1–Ni2 pairs at 3.46 Å, all at 3.67 Å and none at 4.10 Å", "energy_meV_per_magnetic_atom": -9.4}, {"order": "parallel spins", "energy_meV_per_magnetic_atom": 0}]}, "ground_state": {"method": "r²SCAN+U", "program": "dft", "energy_above_hull_meV_per_atom": 59}, "notes_on_the_results": {"notes": ["By their coarse meshes of k-points, the list's energies can be several meV off.", "The crystal lies 59 meV per atom above another structure of this formula, a measured one (COD 9007685) in space group Cmce.", "Spins are opposed in all of the Ni2–Ni2 pairs at 2.85 Å and in all at 3.28 Å. The spins form alternating (001) layers, 1.5 to 2.1 Å apart.", "This is the lowest state found from 23 collinear starts. The list's distances and energies, per Ni, are from rougher runs with fewer k-points, on the structure relaxed from parallel spins. With the full k-points, and relaxed only where that promised a gain, this state lies 12.2 meV per Ni below parallel spins. Relaxing this order promised next to no gain, so its structure is the one to which the parallel start relaxed. The list leaves out further states, from −8.0 up."]}}